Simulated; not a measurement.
{"formula": "Mg2CdZn2Te5", "space_group": "I-4m2", "property": "electronic permittivity and Born charges", "method": {"name": "HSE06 perturbation theory, with the ions held, on the structure from r²SCAN+rVV10", "program": "dft", "known_error": "In our tests of HSE06 on 19 crystals without moments, the electronic permittivity was typically 2% from the measured one, and at worst 35% too low."}, "notes": ["Those differ slightly, which adds to the error of any difference between the runs, and can by itself fail a check.", "The indices and the reflectance, at normal incidence, hold well below the gap and above the vibrations, and the polarisability is by Clausius and Mossotti's relation. A single permittivity is a mean over directions, and the single index and the reflectance follow from the mean electronic permittivity. The principal indices are listed lowest first, and the birefringence is their spread.", "Tensors have x along a and y in the plane of a and b, and a Born tensor is that of the atom at its site's listed position, with a row for each direction of the field. An element's sites are numbered in the structure's order.", "The structure's stability wasn't tested in HSE06.", "The values leave out spin–orbit coupling.", "The remaining notes are on the crystal's structure and ground state.", "The gap in r²SCAN+rVV10 is typically 20 to 30% too narrow, by our tests.", "With spin–orbit coupling a gap in r²SCAN+rVV10 is usually too narrow, so it needn't be nearer the real one than the gap without."], "caution": "Some of these results are doubtful; see the notes after them.", "values": {"electronic_permittivity": 6.21, "refractive_index": 2.49, "principal_refractive_indices": [2.474, 2.502, 2.502], "birefringence": 0.028, "reflectance_below_the_gap": 0.183, "electronic_polarisability_Å3_per_formula_unit": 47.7, "electronic_permittivity_tensor": [[6.26, 0, 0], [0, 6.26, 0], [0, 0, 6.12]], "born_charges_e": [{"site": "Mg", "mean": 2.0, "tensor": [[1.85, 0, 0], [0, 1.8, 0], [0, 0, 2.34]]}, {"site": "Cd", "mean": 2.05, "tensor": [[2.06, 0, 0], [0, 2.06, 0], [0, 0, 2.02]]}, {"site": "Zn", "mean": 2.04, "tensor": [[2.17, 0, 0], [0, 2.26, 0], [0, 0, 1.7]]}, {"site": "Te1", "mean": -2.08, "tensor": [[-1.9, 0, 0], [0, -1.9, 0], [0, 0, -2.42]]}, {"site": "Te2", "mean": -1.98, "tensor": [[-2.19, 0, 0], [0, -1.96, 0], [0, 0, -1.81]]}, {"site": "Te3", "mean": -2.04, "tensor": [[-1.84, 0, 0], [0, -2.25, 0], [0, 0, -2.03]]}]}, "structure": {"cell": {"a": 4.446, "c": 31.845}, "sites": [["Mg", "4e", 0, 0, 0.1979], ["Cd", "2a", 0, 0, 0], ["Zn", "4e", 0, 0, 0.4005], ["Te", "2c", 0, 0.5, 0.25], ["Te", "4f", 0, 0.5, 0.0538], ["Te", "4f", 0, 0.5, 0.6456]], "relaxed_in": "r²SCAN+rVV10", "starting_structure": "a calculated one, made by putting other elements into a structure from the Materials Project or the Crystallography Open Database and relaxing it with the learned potential PET-OMat"}, "ground_state": {"method": "r²SCAN+rVV10", "program": "dft", "energy_above_hull_meV_per_atom": 15, "magnetic_order": "none"}, "notes_on_the_results": {"notes": ["The field's k-mesh was a little too coarse. So HSE06's response is corrected by two thirds of the change that r²SCAN shows from that mesh to a converged one, since HSE06's electronic permittivity changed by about that share in our tests. Uncorrected, the mean electronic permittivity is 6.02."]}, "run_times": {"this_property": ["HSE06 single point (10 atoms, 25 k-points): 15 s on 16 vCPUs (AMD EPYC).", "HSE06 DFPT permittivity and Born charges with their ground state (10 atoms, 25 k-points): 7.1 min on 32 vCPUs (AMD EPYC).", "r²SCAN DFPT permittivity and Born charges with their ground state (10 atoms, 25 k-points): 2.0 min on 4 vCPUs (AMD EPYC).", "r²SCAN DFPT permittivity and Born charges with their ground state (10 atoms, 49 k-points, 200-point k-mesh for the density and further k-points of its own for the field's response): 44 s on 16 vCPUs (AMD EPYC).", "Together these used 4.2 vCPU-hours."]}}